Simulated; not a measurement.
{"formula": "LiUCl6", "space_group": "C2", "property": "electric field gradients and quadrupole couplings", "method": {"name": "r²SCAN+rVV10", "program": "dft", "known_error": "In our tests on 74 crystals, none a known magnet or with a U, 83 quadrupole couplings lay typically 10% from the measured ones, but small ones can be far off, and in four salts with nearly degenerate d orbitals Fe's Mössbauer splittings were mostly 1.6 to 3 times too large."}, "notes": ["The gradients are for atoms at rest. Vzz is the tensor's principal value of largest size. A coupling is the size of eQVzz/h, for the isotope's tabulated quadrupole moment Q (Stone, IAEA, INDC(NDS)-0833, 2021). A site's number counts its element's sites in the structure's order.", "Spin–orbit coupling is left out, which can move the gradients at and beside U. In our tests it moved some heavy elements' by next to nothing, and Bi's in Bi₂Se₃ by over half.", "The gradients are those of the magnetic state, whose order, uneven filling of the orbitals or slight distortion can give a site a gradient or an asymmetry that the structure's symmetry forbids. Where it makes a site's atoms differ, the largest is given. An NQR line leaves out the hyperfine field of that order, which would split it.", "The remaining notes are on the crystal's structure and ground state.", "A partly filled 5f shell has several states in r²SCAN, and a calculation can end in one that is up to 0.1 eV per atom above the lowest, with another gap and another ranking of the magnetic orders. In our tests against measurement, r²SCAN bound uranium's fluorides and chlorides too strongly, by 0.06 to 0.24 eV per atom, and most at its highest valences.", "The ground state's moments on uranium are the spins alone, without the orbital moments that spin–orbit coupling brings. The real moments on uranium, and their order, may be quite different, or they may vanish.", "r²SCAN puts the filled 5f levels of uranium too high and the empty ones too low, so the real gap may be much wider than r²SCAN's, as it was by 1.5 to 2 eV in our tests of three dioxides.", "With spin–orbit coupling a gap in r²SCAN+rVV10 is usually too narrow, so it needn't be nearer the real one than the gap without.", "r²SCAN+rVV10 can choose the wrong magnetic order, or give one to a crystal that really has none."], "caution": "The crystal's structure or ground state is in some doubt; see the notes after the results.", "structure": {"cell": {"a": 6.381, "b": 10.94, "c": 6.388, "beta": 110.71}, "sites": [["Li", "2a", 0, 0, 0], ["U", "2b", 0, 0.1686, 0.5], ["Cl", "4c", 0.2358, 1.0041, 0.7562], ["Cl", "4c", 0.2457, 0.3296, 0.7503], ["Cl", "4c", 0.242, 0.1614, 0.261]], "relaxed_in": "r²SCAN+rVV10", "starting_structure": "a calculated one, made by putting other elements into a structure from the Materials Project or the Crystallography Open Database and relaxing it with the learned potential PET-OMat"}, "values": {"sites": {"Li": {"Vzz_1e21_V_per_m2": -0.038, "asymmetry": 0.16, "isotope": "7Li", "quadrupole_coupling_size_MHz": 0.037, "highest_NQR_line_MHz": 0.018}, "U": {"Vzz_1e21_V_per_m2": null}, "Cl1": {"Vzz_1e21_V_per_m2": 4.62, "asymmetry": 0.78, "Vzz_axis": "towards a neighbouring U", "isotope": "35Cl", "quadrupole_coupling_size_MHz": 9.13, "highest_NQR_line_MHz": 5.01}, "Cl2": {"Vzz_1e21_V_per_m2": 6.6, "asymmetry": 0.05, "Vzz_axis": "along its bonds to Li and U", "isotope": "35Cl", "quadrupole_coupling_size_MHz": 13.0, "highest_NQR_line_MHz": 6.53}, "Cl3": {"Vzz_1e21_V_per_m2": 4.46, "asymmetry": 0.71, "Vzz_axis": "towards a neighbouring U", "isotope": "35Cl", "quadrupole_coupling_size_MHz": 8.8, "highest_NQR_line_MHz": 4.76}}}, "ground_state": {"method": "r²SCAN+rVV10", "program": "dft", "energy_above_hull_meV_per_atom": 10, "magnetic_order": "ferromagnetic", "kind_of_order_is_decided_in_this_method": false}, "notes_on_the_results": {"notes": ["In 10²¹ V/m², Vzz comes out as −5.42 (asymmetry 0.62) at U. That isn't given as a value, since the f shell may be partly filled, and this calculation can't be relied on for which of its orbitals are filled.", "By Löwdin's projections, Cl1's p orbital along the axis of Vzz holds 1.68 electrons, and the two across it 1.81 each on average; Cl2's p orbital along the axis of Vzz holds 1.69 electrons, and the two across it 1.81 each on average; Cl3's p orbital along the axis of Vzz holds 1.68 electrons, and the two across it 1.81 each on average. These counts move charge from anions to cations, so they compare only between sites with like neighbours, and to about 0.03 electron. In our tests an imbalance of under 0.2 electron followed the gradient poorly.", "The remaining notes are on the crystal's structure and ground state.", "The crystal's relaxation moved far from the starting structure.", "The crystal's strongest bonds, judged by their lengths, formed chains before its relaxation, and now form a three-dimensional network.", "The crystal lies 10 meV per atom above another structure of this formula, one built by analogy with a form of BaUI₆, in space group C2/c.", "The magnetic order is undecided, since the lowest states are too close to rank with confidence.", "The gap depends on the order: in r²SCAN+rVV10 and on the same k-points, another state, with opposed spins and no net moment, has a gap that is 0.11 eV wider."]}, "run_times": {"this_property": ["r²SCAN+rVV10 single point with electric field gradients (8 atoms, 192 k-points, spin-polarised): 29 s on 16 vCPUs (AMD EPYC).", "r²SCAN+rVV10 single point (8 atoms, 192 k-points, spin-polarised): 42 s on 16 vCPUs (Intel Xeon).", "Together these used 19 vCPU-minutes."]}}